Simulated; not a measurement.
{"formula": "FrF3", "space_group": "P2_12_12_1", "property": "refractive index and optical absorption", "method": {"name": "r²SCAN by independent particles, moved to HSE06's gap, without excitons, local fields, phonons or spin–orbit coupling", "program": "dft", "known_error": "In our tests on 54 crystals with direct gaps over 1.2 eV, it missed the refractive index measured below the gap by 3% on average, while Abbe numbers were about a quarter too high, and absorption near the edge was often only half the measured."}, "notes": ["The onsets rest on HSE06's gap, which is too narrow in such halides, and leave out excitons, which lower a real edge and so take back part of that error. In our tests on five, that gap lay from 1.5 eV under the measured edge of absorption to 0.3 above it.", "Coordinates of k are in the reciprocal axes of the conventional cell.", "The remaining notes are on the crystal's structure and ground state.", "Nearly all the compounds of Fr from which the hull is built are copies of like elements' compounds, so a missing competing phase is likelier than usual.", "DFT overbinds the F₃⁻ ion. In our test of the free ion, F⁻ and F₂ bind by 1.03 eV in CCSD(T), but by 1.76 in r²SCAN and 1.24 in HSE06. So a crystal that holds it can seem more stable than it is, by about that difference for each ion. In our tests on three salts of Br₃⁻ and I₃⁻, which are measured from the solid halogens, r²SCAN and HSE06 differed by under 0.1 eV, against 0.6 to 0.7 for those of F₃⁻.", "The gap of a halide in r²SCAN is typically 25 to 35% too narrow, by our tests.", "With spin–orbit coupling a gap in r²SCAN is usually too narrow, so it needn't be nearer the real one than the gap without."], "caution": "Some of these results are doubtful; see the notes after them.", "values": {"refractive_index_at_long_wavelengths": 1.74, "electronic_permittivity": 3.01, "refractive_index_at_589_nm": 1.81, "refractive_index_at_589_nm_by_polarisation": {"along a": 1.94, "along b": 1.93, "along c": 1.53}, "birefringence_at_long_wavelengths": 0.337, "birefringence_at_589_nm": 0.408, "abbe_number": 13, "onset_of_direct_absorption_at_1_per_μm_eV": 4.22, "onset_above_band_gap_eV": 0.03, "onset_of_direct_absorption_at_10_per_μm_eV": 4.3, "direct_absorption_at_589_nm_per_μm": 0, "efficiency_of_an_ideal_solar_cell_0.5_μm_thick_by_direct_absorption_percent": 0.0}, "structure": {"cell": {"a": 4.7, "b": 7.401, "c": 10.452}, "sites": [["Fr", "4a", 0.0911, 0.0015, 0.3752], ["F", "4a", 0.0721, 0.7664, 0.6795], ["F", "4a", 0.074, 0.4223, 0.417], ["F", "4a", 0.1792, 0.4214, 0.8652]], "relaxed_in": "r²SCAN", "starting_structure": "a guess, made by putting other elements into another crystal's structure, with its cell estimated from like compounds, by learned potentials and a fit to DFT's volumes"}, "ground_state": {"method": "r²SCAN", "program": "dft", "energy_above_hull_meV_per_atom": 0, "magnetic_order": "none"}, "notes_on_the_results": {"notes": ["Every transition is moved up by 1.39 eV, which makes the least direct gap 4.21 eV, as in HSE06. That is also its band gap, to within 0.02 eV.", "The transition across r²SCAN's least direct gap, at a point near k = (0.33, 0, 0.22), is weak: its Kane energy 2|p|²/m is 0.01 eV, as a mean over polarisations (0.02 along a, 0.01 along b and 0.00 along c). Several states lie at each end, and the Kane energy is summed over those at one end. The first transition at that point whose mean Kane energy is 1 eV or more lies 0.49 eV higher. But absorption is strong just above that gap, so the transition across the least direct gap doesn't describe the edge.", "The polarisations' onsets lie close together: their spread, from where one reaches 1 per μm to where all do, is 0.07 eV.", "Up to 11 eV, the mean ε₂, smoothed by 0.1 eV, has peaks of 20 at 4.8 eV and 0.18 at 7.2 eV.", "Spin–orbit coupling, which is left out, narrows the least direct gap by 0.22 eV, and may move the onsets by as much.", "The remaining notes are on the crystal's structure and ground state.", "The crystal's relaxation began in space group P2_1 with 16 atoms in the primitive cell, and ended within 0.03 Å of the higher symmetry of space group P2_12_12_1.", "Rough estimates put some other structures of this formula higher. They rest partly on a stored DFT result in the DFT code's r²SCAN, and partly on a structure that a learned potential relaxed, and DFT didn't."]}, "run_times": {"this_property": ["HSE06 single point with band energies (16 atoms, 30 k-points, bands at 9 k-points): 41 s on 32 vCPUs (Intel Xeon).", "r²SCAN single point with independent-particle optics, 2 runs (16 atoms, 48 k-points): 1.9 min (1 k-point for the optics, 31 empty bands) and 29 min (68 empty bands, k·p interpolation between the k-points) on 4 vCPUs (Intel Xeon).", "Together these used 2.4 vCPU-hours."]}}